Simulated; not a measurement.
{"formula": "Y5Sn2Ge2", "space_group": "Cmce", "property": "Mössbauer parameters", "of": {"nucleus": "119Sn"}, "method": {"name": "r²SCAN", "program": "dft", "known_error": "In our tests its isomer shifts missed 27 measured ones by 0.12 mm/s on average, and its splittings were typically a quarter off, and too large for tin(II)."}, "notes": ["The parameters are for atoms at rest. Velocities are for the γ ray of 23.87 keV. The splitting has the sign of eQVzz, for the excited level's tabulated quadrupole moment Q of −132 mb (Stone, IAEA, INDC(NDS)-0833, 2021).", "The isomer shift is against CaSnO₃ or SnO₂, from the density at the nucleus by a straight line that is fitted to the measured shifts of 27 sites. How well it ranks similar crystals hasn't been tested.", "Spin–orbit coupling is left out, which can move the gradients at and beside Sn. In our tests it moved some heavy elements' by next to nothing, and Bi's in Bi₂Se₃ by over half."], "values": {"sites": {"Sn": {"isomer_shift_mm_per_s": 1.91, "quadrupole_splitting_mm_per_s": -1.17, "Vzz_1e21_V_per_m2": 13.7, "asymmetry": 0.42, "Vzz_axis": "at 89° to its shortest bond (to Y)"}}}, "structure": {"cell": {"a": 15.24, "b": 7.955, "c": 7.914}, "sites": [["Y", "4a", 0, 0, 0], ["Y", "16g", 0.1291, 0.1671, 0.3342], ["Sn", "8d", 0.208, 0, 0], ["Ge", "8f", 0, 0.138, 0.638]], "relaxed_in": "r²SCAN", "starting_structure": "a calculated one from the Alexandria database"}, "ground_state": {"method": "r²SCAN", "program": "dft", "energy_above_hull_meV_per_atom": 18, "magnetic_order": "none"}, "notes_on_the_results": {"notes": ["By Löwdin's projections, Sn's valence shell holds 1.40 s and 3.29 p electrons, of which the p orbital along the axis of Vzz holds 1.00 electrons, and the two across it 1.15 each on average. These counts move charge from anions to cations, so they compare only between sites with like neighbours, and to about 0.03 electron. In our tests an imbalance of under 0.2 electron followed the gradient poorly. In a few test crystals an s electron was worth about +3.6 mm/s of shift, and a p electron −0.4."]}, "run_times": {"this_property": ["r²SCAN single point with electric field gradients, 2 runs (18 atoms): 17 s (200 k-points) and 28 s (448 k-points) on 16 vCPUs (AMD EPYC).", "r²SCAN single point (18 atoms, 200 k-points): 24 s on 16 vCPUs (AMD EPYC).", "Together these used 18 vCPU-minutes."]}}